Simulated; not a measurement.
{"formula": "Cu2CoO3", "space_group": "Pmmn", "property": "phonon spectrum", "method": {"name": "harmonic phonons by finite displacements in r²SCAN+U", "program": "The DFT code for the forces and phonopy 4.13 for the interpolation, with our own scripts for the force constants and sums", "known_error": "In our tests of r²SCAN on magnetic insulators, mostly with a U, the highest optical frequency at Γ, without any longitudinal shift, was typically 1% from the measured one and at worst 35% (17 crystals), and the entropy, which lacks the spins' part, up to 22% too low (4)."}, "notes": ["The force constants are from frozen waves at 10 distinct wavevectors, on a superlattice that is at least 10 Å across.", "Its magnetic state has less symmetry than its space group, as has any distortion that comes with it, which can split modes, and where it makes two kinds of one named point, the softer is listed.", "The LO–TO splitting is from Born charges and ε∞ found by perturbation theory with PBEsol+U, on the crystal as relaxed in PBEsol+U, with a U of 3.32 eV on Co and 7 eV on Cu, so the longitudinal modes and the highest frequency are less sure than the rest.", "The optical frequencies at Γ are without the shift of the longitudinal modes.", "The sums over the modes are given whether or not the crystal survives to each temperature, and leave out anharmonicity, thermal expansion and the spins' part.", "An instability between the calculated wavevectors could be missed, as could a weak one to a uniform strain.", "The Debye temperature is that of a Debye spectrum with the same mean frequency, and can lie far from the usual one, which rests on the sound waves.", "The dispersion's lines are in the reciprocal axes of the conventional cell, and run from Γ up to the wave that doubles the primitive cell. A point with * is interpolated, which is least sure for the lowest branches, and can make a real mode imaginary. At ζ = 0 the longitudinal modes have their shift for that direction. The moments make some equivalent directions unlike. Each line is only one of those, and its indices don't say which.", "Wavevectors q are in the reciprocal axes of the conventional cell.", "The remaining notes are on the crystal's structure and ground state.", "r²SCAN binds monovalent Cu in oxides too weakly against divalent Cu and the metal, by about 0.1 eV for each Cu atom in our test against measurement. So it makes Cu₂O unstable against CuO and Cu, though the real one is stable.", "A non-collinear magnetic order, of which none was calculated, may be lower.", "r²SCAN+U can choose the wrong magnetic order, or give one to a crystal that really has none."], "caution": "The crystal's structure or ground state is in some doubt; see the notes after the results.", "values": {"has_imaginary_modes": false, "highest_frequency_cm-1": 589, "optical_frequencies_at_gamma_cm-1": [83, 94, 117, 120, 124, 148, 154, 171, 173, 200, 210, 211, 212, 235, 244, 292, 295, 295, 318, 391, 411, 456, 465, 466, 471, 494, 507, 519, 534, 538, 540, 553, 568], "highest_longitudinal_frequency_at_gamma_cm-1": 589, "frequencies_at_zone_boundary_cm-1": {"q = (0, 1/2, 0)": [39, 39, 63, 63, 93, 93, 122, 122, 148, 148, 171, 171, 204, 204, 224, 224, 235, 235, 290, 290, 315, 315, 399, 399, 464, 464, 489, 489, 503, 503, 512, 512, 546, 546, 584, 584], "q = (0, 0, 1/2)": [93, 99, 100, 119, 122, 127, 130, 139, 147, 150, 173, 193, 195, 208, 211, 221, 242, 264, 312, 336, 355, 373, 433, 442, 445, 457, 480, 487, 496, 497, 504, 512, 531, 532, 533, 544], "q = (1/2, 0, 0)": [102, 102, 106, 106, 118, 118, 153, 153, 157, 157, 158, 158, 256, 256, 260, 260, 290, 290, 291, 291, 299, 299, 351, 351, 367, 367, 424, 424, 476, 476, 487, 487, 541, 541, 561, 561], "q = (1/2, 1/2, 0)": [104, 105, 106, 108, 120, 122, 141, 143, 153, 155, 164, 165, 257, 257, 268, 272, 272, 274, 295, 295, 304, 308, 351, 355, 357, 360, 436, 440, 450, 455, 501, 501, 534, 538, 565, 566], "q = (0, 1/2, 1/2)": [106, 106, 108, 108, 117, 117, 130, 130, 162, 162, 175, 175, 202, 202, 211, 211, 252, 252, 324, 324, 367, 367, 435, 435, 476, 476, 478, 478, 485, 485, 497, 497, 532, 532, 544, 544], "q = (1/2, 0, 1/2)": [111, 111, 116, 116, 155, 155, 159, 159, 183, 183, 190, 190, 259, 259, 268, 268, 290, 290, 304, 304, 317, 317, 367, 367, 376, 376, 451, 451, 484, 484, 488, 488, 520, 520, 535, 535], "q = (1/2, 1/2, 1/2)": [117, 117, 123, 125, 138, 139, 150, 153, 183, 185, 199, 201, 250, 252, 274, 280, 286, 290, 307, 308, 326, 327, 346, 350, 380, 381, 467, 468, 468, 473, 489, 492, 507, 514, 542, 542]}, "dispersion_cm-1": {"(ζ, 0, 0)": {"ζ = 0": [0, 0, 0, 83, 94, 117, 120, 124, 148, 154, 171, 173, 202, 210, 211, 212, 235, 244, 292, 295, 295, 318, 391, 411, 459, 465, 471, 494, 507, 511, 534, 538, 540, 553, 558, 568], "ζ = 1/4*": [58, 71, 91, 98, 107, 118, 131, 140, 150, 160, 179, 188, 192, 219, 238, 256, 256, 269, 285, 287, 288, 308, 368, 392, 406, 417, 435, 447, 503, 503, 518, 521, 548, 553, 559, 562], "ζ = 1/2": [102, 102, 106, 106, 118, 118, 153, 153, 157, 157, 158, 158, 256, 256, 260, 260, 290, 290, 291, 291, 299, 299, 351, 351, 367, 367, 424, 424, 476, 476, 487, 487, 541, 541, 561, 561]}, "(0, ζ, 0)": {"ζ = 0": [0, 0, 0, 83, 97, 117, 120, 124, 148, 154, 171, 173, 200, 210, 212, 212, 235, 244, 295, 295, 303, 318, 391, 411, 462, 465, 471, 480, 494, 507, 519, 534, 540, 553, 568, 589], "ζ = 1/4*": [19, 32, 40, 71, 93, 110, 116, 140, 148, 148, 152, 190, 196, 209, 215, 219, 234, 242, 291, 293, 308, 318, 393, 407, 463, 465, 477, 490, 496, 502, 513, 531, 539, 551, 575, 588], "ζ = 1/2": [39, 39, 63, 63, 93, 93, 122, 122, 148, 148, 171, 171, 204, 204, 224, 224, 235, 235, 290, 290, 315, 315, 399, 399, 464, 464, 489, 489, 503, 503, 512, 512, 546, 546, 584, 584]}, "(0, 0, ζ)": {"ζ = 0": [0, 0, 0, 83, 94, 117, 120, 124, 148, 156, 171, 183, 200, 210, 211, 212, 235, 244, 291, 295, 295, 356, 411, 456, 459, 465, 466, 471, 494, 507, 519, 534, 538, 544, 553, 568], "ζ = 1/4*": [49, 60, 96, 99, 105, 119, 125, 131, 141, 170, 177, 190, 190, 202, 211, 221, 237, 255, 298, 325, 330, 373, 418, 442, 448, 458, 461, 476, 500, 502, 516, 529, 536, 537, 549, 551], "ζ = 1/2": [93, 99, 100, 119, 122, 127, 130, 139, 147, 150, 173, 193, 195, 208, 211, 221, 242, 264, 312, 336, 355, 373, 433, 442, 445, 457, 480, 487, 496, 497, 504, 512, 531, 532, 533, 544]}}, "density_of_states": {"bin_width_cm-1": 40, "percent_of_modes": [0, 2, 10, 11, 10, 6, 9, 8, 4, 6, 4, 7, 9, 11, 1]}, "mean_frequency_cm-1": 306, "mean_frequency_by_element_cm-1": {"Cu": 211, "Co": 192, "O": 407}, "debye_temperature_of_the_mean_frequency_K": 586, "widest_gap_cm-1": 0, "zero_point_energy_meV_per_atom": 56.8, "vibrational_free_energy_meV_per_atom": {"50 K": 57, "100 K": 55, "200 K": 45, "298 K": 26, "600 K": -68, "1000 K": -251}, "vibrational_entropy_J_per_K_mol_atoms": {"50 K": 1.3, "100 K": 5.4, "200 K": 14.3, "298 K": 21.7, "600 K": 37.3, "1000 K": 49.6}, "isochoric_heat_capacity_J_per_K_mol_atoms": {"50 K": 3.2, "100 K": 9.0, "200 K": 16.7, "298 K": 20.4, "600 K": 23.6, "1000 K": 24.4}, "isochoric_specific_heat_at_298_K_J_per_g_K": 0.522, "mean_on_site_force_constant_N_per_m": {"Cu": 222, "Co": 151, "O": 171}, "rms_displacement_along_one_axis_at_298_K_Å": {"Cu": 0.081, "Co": 0.082, "O": 0.086}, "rms_displacement_along_one_axis_at_0_K_Å": {"Cu": 0.041, "Co": 0.042, "O": 0.056}, "rms_displacement_by_axis_at_298_K_Å": {"Cu": {"a": 0.065, "b": 0.08, "c": 0.096}, "Co": {"a": 0.073, "b": 0.081, "c": 0.09}, "O": {"a": 0.073, "b": 0.085, "c": 0.098}}}, "structure": {"origin_choice": 2, "cell": {"a": 3.939, "b": 9.548, "c": 3.236}, "sites": [["Cu", "4e", 0.25, 0.5845, 0.1773], ["Co", "2a", 0.25, 0.25, 0.3353], ["O", "2b", 0.25, 0.75, 0.5088], ["O", "4e", 0.25, 0.0922, 0.8829]], "relaxed_in": "r²SCAN+U (U = 2.3 eV on Co)", "starting_structure": "a measured one from the Crystallography Open Database"}, "ground_state": {"method": "r²SCAN+U", "program": "dft", "energy_above_hull_meV_per_atom": 43, "magnetic_order": "antiferromagnetic"}, "notes_on_the_results": {"notes": ["The zone's boundary is listed only where a wave doubles the cell. The softest mode there has 53% of its kinetic energy on Cu, 26% on Co and 21% on O, and moves the atoms mostly along c.", "The spectrum has no gap wider than 6 cm⁻¹.", "The forces are those of its calculated antiferromagnetic order at 0 K.", "The remaining notes are on the crystal's structure and ground state.", "The crystal has moments on Cu, which has no U, and in our tests on such compounds the gap in r²SCAN+U was typically a third of HSE06's."]}, "run_times": {"this_property": ["r²SCAN+U single point, 121 runs (spin-polarised): from 23 s (24 atoms, 120 k-points) to 6.9 min (48 atoms, 60 k-points) on 16 vCPUs, summing to 5.6 h.", "PBEsol+U single point, 4 runs (24 atoms, spin-polarised): from 10 s (24 k-points, light settings) to 24 s (48 k-points) on 4 vCPUs (AMD EPYC), summing to 70 s.", "PBEsol+U single point (24 atoms, 180 k-points, spin-polarised): 21 s on 16 vCPUs (AMD EPYC).", "PBEsol+U search for the lowest filling of the orbitals, 2 runs (24 atoms, 15 k-points, spin-polarised, light settings): 9 s to 2.5 min each on 4 vCPUs (AMD EPYC).", "PBEsol+U relaxation (24 atoms, 48 k-points, spin-polarised, 6 steps): 16 s on 16 vCPUs (AMD EPYC).", "PBEsol+U single point with band energies, 3 runs (24 atoms, 180 k-points, spin-polarised): from 18 s (bands at 21 k-points) to 52 s (bands at 106 k-points) on 16 vCPUs (AMD EPYC), summing to 94 s.", "PBEsol+U DFPT permittivity and Born charges with their ground state (24 atoms, 96 k-points, 384-point k-mesh for the field's response in a reduced basis, spin-polarised): 9.3 min on 32 vCPUs (AMD EPYC).", "phonopy, phonon spectrum and thermal properties from given force constants (12 atoms): 3 s on 4 vCPUs (AMD EPYC).", "phonopy, phonon density of states from given force constants (12 atoms): 2 s on 4 vCPUs (AMD EPYC).", "phonopy, phonon dispersion from given force constants (12 atoms): 2 s on 4 vCPUs (AMD EPYC).", "Together these used 95 vCPU-hours."]}}